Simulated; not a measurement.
{"material": "amorphous Ta₂O₅ on Ge₇Sn", "family": "amorphous insulators on silicon, germanium and other cubic channels", "design": {"channel": "Ge7Sn", "host": "Ta", "guest": null, "share": 0.5, "nitrogen": 0}, "what": "one periodic stack of amorphous Ta₂O₅ and Ge₇Sn(001), with two interfaces", "formula": "Sn12Ta36Ge76O106", "method": "A stack is periodic, with two abrupt interfaces on Ge₇Sn(001), and has no native oxide, interlayer, hydrogen or fixed charge. The insulator has just enough extra anions to take the electrons of the faces' cut bonds. The channel is an unstrained, ordered cell of eight atoms, and not a random alloy. The insulator was melted and quenched between the faces by the learned potential PET-MAD, with every mass set to 25 u, under restraints that keep the channel whole, its back bonds free of anions, the anions apart and the film unpolarised. Then r²SCAN relaxed it for up to about eight steps at one k-point, with the channel's inner planes held, and lined up the two sides by the potentials at their atoms. The insulator's edges are medians over 6 cells of the glass alone, which PET-MAD quenched and r²SCAN relaxed. They are from PBE0 with 1/ε∞ of exact exchange, in one snapshot of PET-MAD's zero-point and 300 K vibrations. The channel's edges are HSE06's at r²SCAN's lattice, with the valence edge raised as spin–orbit coupling raises r²SCAN's. The code is our DFT code, but for the channel's lattice and spin–orbit shift and the glass's ε∞, which are VASP's.", "check_against_measurements": {"summary": "This method failed its check, against internal photoemission from one group on 12 channels and photoemission from seven groups on silicon. Between channels, a change in the insulator's conduction edge over the channel's valence edge was 0.68 eV off (root mean square), where 0.5 was allowed and predicting no change gives 0.70. A change of insulator was 0.69 eV off for electrons, against 0.64, and 0.87 for holes, against 0.92. Without silica, both were about twice as far off as predicting no change. Against internal photoemission, the conduction edges of insulators other than silica lay 0.5 eV too low on silicon, on average, and 0.5 eV too high on germanium. Barriers for holes were 0.7 eV too high on average, and Al₂O₃'s and HfO₂'s on silicon 0.9 to 2.3 eV too high. Nine of the alloy channels weren't compared, SiGe among them. The channel's gap, which the barrier for electrons subtracts, is unchecked, as are the density, the permittivity and the bonds.", "properties": {}}, "caveats": ["The potential feels no long-range field, and it sets where the ions near the interface end up, and so the interface's dipole. Melting eight pairs again in r²SCAN moved their mean barriers by up to 0.7 eV, and the standard errors leave that out.", "A stack has a gap if r²SCAN gives it over 0.3 eV at its one k-point. The others are averaged in, and the mean is unsound if they are the majority.", "By our own rule, a cell is partly crystallised if its cations' strongest Bragg peak is over half a perfect crystal's. Glassy ones have 0.15 to 0.4 of it, and some lie between.", "The hybrid's gaps of these glasses can miss those of real films by about 2 eV either way. Silica's is 9.9 eV against a measured 8.9 (Afanas'ev and Stesmans, 2000)."], "caution": "Some of these results are doubtful; see the notes after them.", "this_stack": {"electron_barrier_ev": 2.025, "hole_barrier_ev": 3.635, "r2scan_gap_at_one_k_point_ev": 0.415}, "mean_of_all_stacks": {"electron_barrier_ev": 1.907, "hole_barrier_ev": 3.753, "percent_with_a_gap": 80.0}, "partly_crystallised": false, "strongest_bragg_peak_of_the_cations": 0.231, "mean_atom_of_the_channel_faces": {"bonds_to_insulator_anions": 2.062, "bonds_to_insulator_cations": 0.062, "bonds_along_the_face": 0.0, "share_with_under_four_bonds": 0.0}, "largest_force_left_ev_angstrom": 0.069, "quench_ps": 13.8, "structure_from_learned_potential": {"lattice_angstrom": [[11.592, 0.0, 0.0], [0.0, 11.592, 0.0], [0.0, 0.0, 32.317]], "sites_fractional": [["Ge", 0.0462, 0.0374, 0.4581], ["Ge", 0.216, 0.2775, 0.4582], ["Ge", 0.0117, 0.5321, 0.4505], ["Ge", 0.2202, 0.7354, 0.4565], ["Ge", 0.5317, 0.0288, 0.4591], ["Ge", 0.7306, 0.2455, 0.4626], ["Ge", 0.4681, 0.4391, 0.4489], ["Ge", 0.726, 0.7668, 0.4474], ["Ge", 0.1128, 0.3851, 0.4036], ["Sn", 0.3637, 0.1321, 0.4133], ["Ge", 0.1265, 0.8822, 0.4089], ["Sn", 0.3762, 0.6226, 0.4111], ["Ge", 0.6242, 0.3609, 0.4052], ["Sn", 0.8784, 0.1298, 0.4131], ["Ge", 0.6109, 0.89, 0.4036], ["Sn", 0.8639, 0.6367, 0.404], ["Ge", 0.9982, 0.253, 0.3603], ["Ge", 0.251, 0.9956, 0.3613], ["Ge", 0.005, 0.7599, 0.3603], ["Ge", 0.2478, 0.5, 0.3603], ["Ge", 0.499, 0.2435, 0.36], ["Ge", 0.7499, 0.0018, 0.3613], ["Ge", 0.4992, 0.7534, 0.3606], ["Ge", 0.7425, 0.4931, 0.3604], ["Ge", 0.125, 0.125, 0.3153], ["Ge", 0.375, 0.375, 0.3153], ["Ge", 0.125, 0.625, 0.3153], ["Ge", 0.375, 0.875, 0.3153], ["Ge", 0.625, 0.125, 0.3153], ["Ge", 0.875, 0.375, 0.3153], ["Ge", 0.625, 0.625, 0.3153], ["Ge", 0.875, 0.875, 0.3153], ["Ge", 0.0041, 0.9959, 0.272], ["Ge", 0.2459, 0.2541, 0.272], ["Ge", 0.0041, 0.4959, 0.272], ["Ge", 0.2459, 0.7541, 0.272], ["Ge", 0.5041, 0.9959, 0.272], ["Ge", 0.7459, 0.2541, 0.272], ["Ge", 0.5041, 0.4959, 0.272], ["Ge", 0.7459, 0.7541, 0.272], ["Ge", 0.125, 0.375, 0.2257], ["Sn", 0.375, 0.125, 0.2257], ["Ge", 0.125, 0.875, 0.2257], ["Sn", 0.375, 0.625, 0.2257], ["Ge", 0.625, 0.375, 0.2257], ["Sn", 0.875, 0.125, 0.2257], ["Ge", 0.625, 0.875, 0.2257], ["Sn", 0.875, 0.625, 0.2257], ["Ge", 0.0041, 0.2541, 0.1793], ["Ge", 0.2459, 0.9959, 0.1793], ["Ge", 0.0041, 0.7541, 0.1793], ["Ge", 0.2459, 0.4959, 0.1793], ["Ge", 0.5041, 0.2541, 0.1793], ["Ge", 0.7459, 0.9959, 0.1793], ["Ge", 0.5041, 0.7541, 0.1793], ["Ge", 0.7459, 0.4959, 0.1793], ["Ge", 0.125, 0.125, 0.136], ["Ge", 0.375, 0.375, 0.136], ["Ge", 0.125, 0.625, 0.136], ["Ge", 0.375, 0.875, 0.136], ["Ge", 0.625, 0.125, 0.136], ["Ge", 0.875, 0.375, 0.136], ["Ge", 0.625, 0.625, 0.136], ["Ge", 0.875, 0.875, 0.136], ["Ge", 0.9836, 0.0177, 0.0912], ["Ge", 0.264, 0.2389, 0.0931], ["Ge", 0.0155, 0.4847, 0.0918], ["Ge", 0.2469, 0.7528, 0.0925], ["Ge", 0.5085, 0.9926, 0.0909], ["Ge", 0.7364, 0.2605, 0.0926], ["Ge", 0.4887, 0.5117, 0.0925], ["Ge", 0.7653, 0.7333, 0.0952], ["Ge", 0.1421, 0.3546, 0.0491], ["Sn", 0.3974, 0.1294, 0.0387], ["Ge", 0.1228, 0.8925, 0.0566], ["Sn", 0.3839, 0.6532, 0.0372], ["Ge", 0.6128, 0.3874, 0.0507], ["Sn", 0.8333, 0.1346, 0.0354], ["Ge", 0.635, 0.8492, 0.0548], ["Sn", 0.897, 0.6149, 0.0432], ["Ge", 0.0102, 0.2421, 0.0005], ["Ge", 0.2618, 0.9734, 0.0069], ["Ge", 0.0102, 0.7848, 0.0073], ["Ge", 0.2688, 0.4742, 0.0032], ["Ge", 0.5423, 0.2611, 0.9922], ["Ge", 0.7658, 0.9295, 0.0021], ["Ge", 0.5832, 0.7307, 0.9913], ["Ge", 0.738, 0.4988, 0.0047], ["Ta", 0.7223, 0.5017, 0.8371], ["O", 0.1919, 0.6481, 0.7402], ["O", 0.3559, 0.376, 0.9729], ["O", 0.7612, 0.8551, 0.6525], ["O", 0.3486, 0.2455, 0.6263], ["Ta", 0.9282, 0.5683, 0.5522], ["O", 0.4731, 0.7321, 0.9538], ["O", 0.388, 0.6156, 0.6958], ["Ta", 0.7789, 0.143, 0.7103], ["O", 0.3582, 0.8501, 0.0018], ["Ta", 0.6427, 0.4376, 0.67], ["O", 0.2169, 0.3493, 0.9093], ["Ta", 0.3884, 0.3545, 0.913], ["O", 0.0033, 0.614, 0.7854], ["O", 0.6304, 0.1356, 0.4762], ["O", 0.673, 0.1949, 0.9728], ["O", 0.058, 0.6119, 0.9032], ["O", 0.9076, 0.8855, 0.9875], ["O", 0.9906, 0.4863, 0.7179], ["O", 0.367, 0.3313, 0.4647], ["Ta", 0.4756, 0.3495, 0.5927], ["O", 0.3485, 0.3545, 0.5561], ["Ta", 0.0346, 0.3405, 0.7355], ["Ta", 0.3892, 0.8713, 0.9397], ["O", 0.8709, 0.8295, 0.8217], ["O", 0.7137, 0.869, 0.5502], ["O", 0.3968, 0.1849, 0.8992], ["O", 0.2581, 0.785, 0.5075], ["O", 0.9179, 0.706, 0.6966], ["O", 0.8604, 0.2076, 0.9265], ["O", 0.3854, 0.3443, 0.8469], ["O", 0.2634, 0.9821, 0.9517], ["O", 0.6357, 0.6309, 0.8279], ["O", 0.3548, 0.6822, 0.6125], ["O", 0.7062, 0.2252, 0.8689], ["Ta", 0.5538, 0.8948, 0.5609], ["O", 0.5447, 0.328, 0.9383], ["O", 0.7704, 0.7045, 0.7661], ["Ta", 0.9046, 0.9632, 0.7913], ["O", 0.1019, 0.1508, 0.6211], ["O", 0.2628, 0.8246, 0.7971], ["O", 0.7067, 0.192, 0.7679], ["O", 0.7068, 0.4375, 0.8894], ["O", 0.9186, 0.6802, 0.6071], ["O", 0.126, 0.6199, 0.4697], ["O", 0.2265, 0.1901, 0.8244], ["Ta", 0.0172, 0.5699, 0.8446], ["O", 0.5235, 0.163, 0.8138], ["O", 0.6901, 0.2791, 0.6944], ["O", 0.9378, 0.5069, 0.4977], ["O", 0.0615, 0.024, 0.8029], ["Ta", 0.3472, 0.5099, 0.834], ["O", 0.1044, 0.2546, 0.6942], ["O", 0.6555, 0.0415, 0.6903], ["O", 0.0103, 0.4212, 0.8707], ["O", 0.3872, 0.6675, 0.8362], ["O", 0.6413, 0.3824, 0.8075], ["Ta", 0.7232, 0.2961, 0.925], ["O", 0.7666, 0.2968, 0.5133], ["O", 0.0875, 0.5571, 0.5604], ["O", 0.9931, 0.9732, 0.5041], ["O", 0.9141, 0.9513, 0.5807], ["Ta", 0.2107, 0.4451, 0.548], ["O", 0.7311, 0.3896, 0.6243], ["O", 0.0123, 0.3507, 0.9604], ["O", 0.8602, 0.5919, 0.8515], ["O", 0.0241, 0.8495, 0.761], ["O", 0.0956, 0.7652, 0.9619], ["Ta", 0.3451, 0.7315, 0.5541], ["Ta", 0.9477, 0.0653, 0.9228], ["Ta", 0.9086, 0.7905, 0.6475], ["O", 0.8012, 0.8791, 0.4738], ["O", 0.0211, 0.9186, 0.902], ["Ta", 0.0682, 0.1664, 0.8274], ["O", 0.1772, 0.409, 0.7547], ["O", 0.8999, 0.4152, 0.5733], ["O", 0.5155, 0.9726, 0.9453], ["Ta", 0.7108, 0.364, 0.7539], ["O", 0.6533, 0.6749, 0.4829], ["O", 0.9228, 0.731, 0.5285], ["Ta", 0.8745, 0.5958, 0.7394], ["O", 0.0321, 0.1056, 0.9703], ["O", 0.6878, 0.8351, 0.9642], ["O", 0.8688, 0.0991, 0.8261], ["O", 0.5773, 0.0085, 0.605], ["O", 0.2607, 0.4168, 0.6794], ["O", 0.5814, 0.4288, 0.7296], ["O", 0.0185, 0.2835, 0.7927], ["O", 0.0405, 0.1486, 0.8843], ["O", 0.5256, 0.4991, 0.5758], ["Ta", 0.2063, 0.2899, 0.6445], ["Ta", 0.6468, 0.9209, 0.9086], ["O", 0.1613, 0.3637, 0.5022], ["O", 0.173, 0.5284, 0.9644], ["Ta", 0.612, 0.9219, 0.6531], ["Ta", 0.1077, 0.7824, 0.9044], ["Ta", 0.6039, 0.5812, 0.5291], ["O", 0.5516, 0.4617, 0.4953], ["O", 0.5689, 0.7919, 0.613], ["Ta", 0.3837, 0.1587, 0.8427], ["O", 0.3985, 0.5064, 0.8941], ["O", 0.862, 0.0225, 0.7393], ["Ta", 0.4052, 0.8323, 0.8323], ["Ta", 0.4703, 0.6922, 0.6547], ["O", 0.7477, 0.5649, 0.5507], ["O", 0.4986, 0.8382, 0.6838], ["O", 0.3844, 0.883, 0.571], ["O", 0.2642, 0.8078, 0.8992], ["O", 0.6181, 0.0255, 0.8668], ["O", 0.65, 0.5999, 0.9785], ["O", 0.5043, 0.722, 0.5397], ["O", 0.7713, 0.5012, 0.709], ["Ta", 0.127, 0.7479, 0.7818], ["O", 0.7936, 0.9936, 0.9228], ["O", 0.1503, 0.1416, 0.4758], ["O", 0.7007, 0.8045, 0.8733], ["O", 0.5406, 0.8321, 0.8026], ["O", 0.1904, 0.5234, 0.8351], ["O", 0.1578, 0.3795, 0.6007], ["Ta", 0.778, 0.3066, 0.5727], ["Ta", 0.2811, 0.5137, 0.7282], ["O", 0.601, 0.5979, 0.6582], ["O", 0.8741, 0.2816, 0.7314], ["O", 0.8618, 0.1774, 0.5874], ["Ta", 0.7062, 0.7895, 0.8135], ["Ta", 0.0938, 0.4402, 0.9234], ["O", 0.7206, 0.96, 0.7983], ["Ta", 0.8719, 0.8793, 0.528], ["O", 0.0053, 0.9206, 0.6499], ["O", 0.3631, 0.9984, 0.839], ["O", 0.8778, 0.1202, 0.6646], ["O", 0.3783, 0.4978, 0.7753], ["Ta", 0.6869, 0.1229, 0.8251], ["O", 0.3081, 0.5734, 0.5378], ["O", 0.0872, 0.7349, 0.8431], ["O", 0.5215, 0.9588, 0.5081], ["O", 0.7806, 0.4052, 0.9645], ["O", 0.6042, 0.2686, 0.5748], ["O", 0.4991, 0.3901, 0.6493], ["Ta", 0.9657, 0.0696, 0.6194], ["O", 0.8201, 0.4729, 0.7841], ["O", 0.4772, 0.8477, 0.8855]]}, "structure_after_r2scan": {"lattice_angstrom": [[11.592, 0.0, 0.0], [0.0, 11.592, 0.0], [0.0, 0.0, 32.317]], "sites_fractional": [["Ge", 0.0409, 0.0421, 0.4538], ["Ge", 0.2182, 0.2789, 0.4526], ["Ge", 0.0101, 0.5342, 0.446], ["Ge", 0.2134, 0.7416, 0.4527], ["Ge", 0.5272, 0.0346, 0.453], ["Ge", 0.7242, 0.2516, 0.457], ["Ge", 0.4675, 0.4518, 0.4454], ["Ge", 0.7243, 0.7749, 0.4423], ["Ge", 0.1119, 0.3884, 0.4017], ["Sn", 0.3593, 0.1377, 0.4116], ["Ge", 0.1227, 0.8878, 0.4068], ["Sn", 0.3738, 0.6331, 0.4105], ["Ge", 0.6192, 0.3688, 0.4027], ["Sn", 0.8747, 0.1359, 0.4114], ["Ge", 0.6078, 0.8958, 0.4002], ["Sn", 0.8626, 0.6415, 0.402], ["Ge", 0.9994, 0.2549, 0.3587], ["Ge", 0.2525, 0.9973, 0.3601], ["Ge", 0.006, 0.7616, 0.3584], ["Ge", 0.2488, 0.5029, 0.3595], ["Ge", 0.4988, 0.2443, 0.3588], ["Ge", 0.7513, 0.0035, 0.3596], ["Ge", 0.4997, 0.7547, 0.3586], ["Ge", 0.7435, 0.4947, 0.3587], ["Ge", 0.125, 0.125, 0.3153], ["Ge", 0.375, 0.375, 0.3153], ["Ge", 0.125, 0.625, 0.3153], ["Ge", 0.375, 0.875, 0.3153], ["Ge", 0.625, 0.125, 0.3153], ["Ge", 0.875, 0.375, 0.3153], ["Ge", 0.625, 0.625, 0.3153], ["Ge", 0.875, 0.875, 0.3153], ["Ge", 0.0041, 0.9959, 0.272], ["Ge", 0.2459, 0.2541, 0.272], ["Ge", 0.0041, 0.4959, 0.272], ["Ge", 0.2459, 0.7541, 0.272], ["Ge", 0.5041, 0.9959, 0.272], ["Ge", 0.7459, 0.2541, 0.272], ["Ge", 0.5041, 0.4959, 0.272], ["Ge", 0.7459, 0.7541, 0.272], ["Ge", 0.125, 0.375, 0.2257], ["Sn", 0.375, 0.125, 0.2257], ["Ge", 0.125, 0.875, 0.2257], ["Sn", 0.375, 0.625, 0.2257], ["Ge", 0.625, 0.375, 0.2257], ["Sn", 0.875, 0.125, 0.2257], ["Ge", 0.625, 0.875, 0.2257], ["Sn", 0.875, 0.625, 0.2257], ["Ge", 0.0041, 0.2541, 0.1793], ["Ge", 0.2459, 0.9959, 0.1793], ["Ge", 0.0041, 0.7541, 0.1793], ["Ge", 0.2459, 0.4959, 0.1793], ["Ge", 0.5041, 0.2541, 0.1793], ["Ge", 0.7459, 0.9959, 0.1793], ["Ge", 0.5041, 0.7541, 0.1793], ["Ge", 0.7459, 0.4959, 0.1793], ["Ge", 0.125, 0.125, 0.136], ["Ge", 0.375, 0.375, 0.136], ["Ge", 0.125, 0.625, 0.136], ["Ge", 0.375, 0.875, 0.136], ["Ge", 0.625, 0.125, 0.136], ["Ge", 0.875, 0.375, 0.136], ["Ge", 0.625, 0.625, 0.136], ["Ge", 0.875, 0.875, 0.136], ["Ge", 0.9886, 0.0126, 0.0913], ["Ge", 0.2612, 0.2425, 0.0922], ["Ge", 0.0117, 0.4871, 0.0909], ["Ge", 0.2448, 0.756, 0.0927], ["Ge", 0.5083, 0.9937, 0.0899], ["Ge", 0.7383, 0.2574, 0.0924], ["Ge", 0.4939, 0.502, 0.0936], ["Ge", 0.7594, 0.7391, 0.0936], ["Ge", 0.1323, 0.3516, 0.0479], ["Sn", 0.3949, 0.1323, 0.0374], ["Ge", 0.1244, 0.8919, 0.053], ["Sn", 0.3672, 0.6247, 0.0436], ["Ge", 0.6169, 0.3839, 0.0495], ["Sn", 0.8413, 0.1278, 0.0383], ["Ge", 0.6274, 0.8493, 0.0508], ["Sn", 0.8922, 0.619, 0.0413], ["Ge", 0.0026, 0.2408, 0.9988], ["Ge", 0.2619, 0.9788, 0.0041], ["Ge", 0.0066, 0.7881, 0.0044], ["Ge", 0.2561, 0.4661, 0.0022], ["Ge", 0.5389, 0.2645, 0.9908], ["Ge", 0.7636, 0.9338, 0.0021], ["Ge", 0.5338, 0.7122, 0.0008], ["Ge", 0.7297, 0.5055, 0.0039], ["Ta", 0.7202, 0.4996, 0.8333], ["O", 0.1901, 0.65, 0.7376], ["O", 0.3501, 0.3776, 0.9714], ["O", 0.7583, 0.8542, 0.647], ["O", 0.3447, 0.2503, 0.6213], ["Ta", 0.9293, 0.5745, 0.5475], ["O", 0.4793, 0.7456, 0.9513], ["O", 0.3804, 0.6178, 0.6901], ["Ta", 0.7704, 0.1401, 0.7053], ["O", 0.3635, 0.8623, 0.9983], ["Ta", 0.6414, 0.4408, 0.6655], ["O", 0.2099, 0.352, 0.9088], ["Ta", 0.3812, 0.3565, 0.9113], ["O", 0.0002, 0.6158, 0.7823], ["O", 0.6301, 0.1369, 0.4703], ["O", 0.6643, 0.1949, 0.9694], ["O", 0.0558, 0.6129, 0.9003], ["O", 0.9067, 0.8933, 0.9856], ["O", 0.9872, 0.4874, 0.7138], ["O", 0.3635, 0.3515, 0.4617], ["Ta", 0.4769, 0.3574, 0.5876], ["O", 0.3491, 0.3604, 0.5516], ["Ta", 0.0308, 0.341, 0.7308], ["Ta", 0.3865, 0.8769, 0.9365], ["O", 0.8667, 0.8321, 0.8179], ["O", 0.709, 0.8706, 0.5434], ["O", 0.389, 0.1882, 0.8971], ["O", 0.2489, 0.7906, 0.5039], ["O", 0.9166, 0.7076, 0.6926], ["O", 0.8555, 0.2122, 0.9266], ["O", 0.381, 0.3442, 0.8441], ["O", 0.2562, 0.9832, 0.9489], ["O", 0.633, 0.6269, 0.8228], ["O", 0.3485, 0.6849, 0.607], ["O", 0.6996, 0.2229, 0.8675], ["Ta", 0.5494, 0.898, 0.5542], ["O", 0.5364, 0.3327, 0.9372], ["O", 0.7681, 0.7055, 0.7623], ["Ta", 0.8982, 0.9657, 0.7865], ["O", 0.0983, 0.155, 0.6159], ["O", 0.2583, 0.8281, 0.7949], ["O", 0.7003, 0.189, 0.7617], ["O", 0.7016, 0.4354, 0.8853], ["O", 0.9214, 0.6851, 0.6022], ["O", 0.1251, 0.6213, 0.4645], ["O", 0.2202, 0.1864, 0.8222], ["Ta", 0.0158, 0.5701, 0.842], ["O", 0.5177, 0.1659, 0.8105], ["O", 0.6901, 0.2801, 0.6881], ["O", 0.9359, 0.5109, 0.4937], ["O", 0.055, 0.0258, 0.799], ["Ta", 0.3445, 0.5095, 0.8301], ["O", 0.1008, 0.2572, 0.6893], ["O", 0.6505, 0.041, 0.6845], ["O", 0.01, 0.4223, 0.8684], ["O", 0.3833, 0.6667, 0.8321], ["O", 0.6463, 0.3741, 0.8038], ["Ta", 0.7183, 0.2975, 0.9236], ["O", 0.7667, 0.3002, 0.508], ["O", 0.0888, 0.5635, 0.555], ["O", 0.9932, 0.9743, 0.4999], ["O", 0.9072, 0.9585, 0.5755], ["Ta", 0.2117, 0.4494, 0.542], ["O", 0.7267, 0.3958, 0.6191], ["O", 0.0045, 0.3553, 0.9602], ["O", 0.8578, 0.5885, 0.8476], ["O", 0.0214, 0.8505, 0.7573], ["O", 0.0913, 0.7659, 0.9589], ["Ta", 0.3397, 0.7349, 0.549], ["Ta", 0.9429, 0.0673, 0.92], ["Ta", 0.9075, 0.7927, 0.6433], ["O", 0.8027, 0.8862, 0.4681], ["O", 0.0245, 0.923, 0.8995], ["Ta", 0.0603, 0.1681, 0.8237], ["O", 0.1738, 0.4096, 0.7498], ["O", 0.8972, 0.4222, 0.5692], ["O", 0.5067, 0.9847, 0.936], ["Ta", 0.7113, 0.3615, 0.7491], ["O", 0.6525, 0.6824, 0.4779], ["O", 0.9208, 0.7349, 0.523], ["Ta", 0.8725, 0.5987, 0.7356], ["O", 0.031, 0.1117, 0.9678], ["O", 0.6924, 0.87, 0.9596], ["O", 0.861, 0.1049, 0.8193], ["O", 0.5764, 0.0087, 0.599], ["O", 0.256, 0.4202, 0.6748], ["O", 0.5809, 0.4255, 0.725], ["O", 0.0162, 0.2855, 0.7882], ["O", 0.0275, 0.1525, 0.8802], ["O", 0.5233, 0.5072, 0.5713], ["Ta", 0.2031, 0.2945, 0.639], ["Ta", 0.6432, 0.9182, 0.9055], ["O", 0.1603, 0.3657, 0.4977], ["O", 0.169, 0.5314, 0.9629], ["Ta", 0.6085, 0.92, 0.6467], ["Ta", 0.1063, 0.7854, 0.9017], ["Ta", 0.6039, 0.5892, 0.5237], ["O", 0.5599, 0.4662, 0.4906], ["O", 0.5644, 0.7924, 0.6069], ["Ta", 0.3784, 0.1606, 0.8405], ["O", 0.3909, 0.5066, 0.8907], ["O", 0.8593, 0.0218, 0.7335], ["Ta", 0.403, 0.8323, 0.8299], ["Ta", 0.4646, 0.6932, 0.6493], ["O", 0.7469, 0.5724, 0.546], ["O", 0.4947, 0.8378, 0.6779], ["O", 0.3816, 0.8862, 0.5655], ["O", 0.263, 0.8096, 0.8956], ["O", 0.6175, 0.0205, 0.8606], ["O", 0.6351, 0.6083, 0.9825], ["O", 0.4987, 0.7275, 0.5331], ["O", 0.7688, 0.5054, 0.7041], ["Ta", 0.1238, 0.7503, 0.7791], ["O", 0.7974, 0.9998, 0.9098], ["O", 0.1375, 0.15, 0.4715], ["O", 0.6967, 0.8004, 0.8693], ["O", 0.5357, 0.8311, 0.7989], ["O", 0.1877, 0.5239, 0.8304], ["O", 0.1576, 0.3849, 0.5952], ["Ta", 0.7769, 0.3127, 0.567], ["Ta", 0.2777, 0.5153, 0.7243], ["O", 0.5965, 0.6007, 0.654], ["O", 0.8696, 0.2824, 0.727], ["O", 0.8597, 0.1842, 0.5826], ["Ta", 0.7027, 0.7907, 0.8102], ["Ta", 0.0863, 0.4428, 0.9227], ["O", 0.7167, 0.9587, 0.7926], ["Ta", 0.8694, 0.8836, 0.5226], ["O", 0.003, 0.9231, 0.6441], ["O", 0.3637, 0.9995, 0.8378], ["O", 0.8737, 0.1206, 0.6599], ["O", 0.3755, 0.4967, 0.7711], ["Ta", 0.6799, 0.1256, 0.8223], ["O", 0.3099, 0.577, 0.5301], ["O", 0.0834, 0.7357, 0.8402], ["O", 0.5171, 0.9639, 0.5023], ["O", 0.7672, 0.4133, 0.9622], ["O", 0.6027, 0.2741, 0.5688], ["O", 0.4969, 0.394, 0.6448], ["Ta", 0.9618, 0.074, 0.6145], ["O", 0.8169, 0.4741, 0.779], ["O", 0.4777, 0.8411, 0.8819]]}, "definitions": "The barrier for holes is the channel's valence edge less the insulator's, and that for electrons is the insulator's conduction edge less the channel's. By our own rule, the glass's valence edge passes over one filled level for every 20 anions, which in oxides usually puts it 0.2 to 0.7 eV under the highest, and with nitrogen can put it further. Its conduction edge passes over up to as many empty levels that are spread over fewer than ten atoms.", "notes_on_the_results": {"caveats": ["The channel has next to no gap in this calculation, and any that the real one has would lower the barrier for electrons."]}, "run_times": ["r²SCAN and HSE06 on the channel's crystal in our DFT code (8 atoms): 55 s on 16 vCPUs (Intel Xeon).", "melt, quench and vibrations of the glass with PET-MAD, 6 runs (98 atoms): 900 to 1,981 s each on 4 vCPUs (AMD EPYC, Intel Xeon).", "r²SCAN relaxation of the glass in our DFT code, 6 runs (98 atoms): 135 to 507 s each on 16 vCPUs (AMD EPYC, Intel Xeon).", "levels of the glass in our DFT code, once with HSE06 and twice with dielectric-dependent PBE0, 6 runs (98 atoms): 205 to 414 s each on 16 vCPUs (AMD EPYC).", "melt and quench of the insulator on the channel with PET-MAD, 10 runs (230 atoms): 787 to 1,562 s each on 16 vCPUs (AMD EPYC, Intel Xeon).", "r²SCAN relaxation of the stack in our DFT code, 10 runs (230 atoms): 326 to 1,009 s each on 16 vCPUs (AMD EPYC, Intel Xeon)."]}